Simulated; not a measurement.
{"material": "amorphous Si₈₅Y₁₅ oxynitride with 63% N", "family": "silicate glasses and oxynitrides", "design": {"base": "Si", "second": "Y", "second_percent": 15, "third": null, "third_percent": 0, "fourth": null, "fourth_percent": 0, "nitrogen": 63}, "nominal_atomic_percent": {"N": 37.43, "O": 21.98, "Si": 34.5, "Y": 6.09}, "method": "One cell of this glass, which learned potentials quenched from the melt and DFT then relaxed. One cell's values scatter about the glass's. Springs kept the hot anions from pairing. So fast a quench leaves more disorder than a real glass has, and the composition may really crystallise or unmix. VASP then calculated the cells in r²SCAN+rVV10 at one k-point, without spin. A cell counts as relaxed if no force is over 0.15 eV/Å. A learned potential proposes how the ions follow a strain or a field, and directions in which it slides are pinned. That can leave one cell's modulus a fifth too high. The moduli are Voigt's averages, an upper bound. Neighbours are counted within 1.32 times the cation's usual distance to its three nearest anions, and their means are over the cations. The mean bond length averages each kind of bond's median. The formation energy is from the elements' crystals and molecules, whose runs had their own cutoff and k-meshes, with no correction. The electrons' responses are plain r²SCAN's. The spectrum is of independent electrons on a finer mesh, with the empty bands raised by HSE06's shift. Tauc's line is fitted where α is 30,000 to 200,000 per cm, and no gap is given where it ends well below the cells' lowest transitions. The index is at 633 nm, from ε∞ in a finite field, with that spectrum's dispersion.", "check_against_measurements": {"summary": "Against measurements on dense films and bulk glasses of oxides and oxynitrides, this method's mean error, and its root-mean-square error in a change, were: density 1% low and 5% (45 cases); Young's modulus 18% low and 21% (29 cases); index 1% high and 3% (34 cases); dielectric constant κ 3% low and 37% (76 cases); Tauc gap 13% low and 23% (31 cases, and 1 with no value). Over amorphous materials of all sorts, they were 1% high and 2% for 50 bond lengths, and 1% high and 13% for 53 coordination numbers. No formation energy or thermal conductivity was compared.", "properties": {"density": {"bar": "met", "least_change_taken_as_resolved": "12%"}, "Young's modulus": {"bar": "missed, with an error in a change of 21% (23% among films), against a bar of 11% and 64% for predicting no change", "least_change_taken_as_resolved": "26%"}, "refractive index": {"bar": "missed, with an error in a change of 4.1% among films, against a bar of 3.5% and 19% for predicting no change", "least_change_taken_as_resolved": "7%"}, "dielectric constant κ": {"bar": "missed, with an error in a change of 37% (45% among films), against a bar of 15% and 90% for predicting no change", "least_change_taken_as_resolved": "45%"}, "Tauc gap": {"bar": "missed, with an error in a change of 23%, against a bar of 9% and 39% for predicting no change", "least_change_taken_as_resolved": "26%"}, "mean bond length": {"bar": "missed, with an error in a change of 2.7% among films, against a bar of 2% and 22% for predicting no change", "least_change_taken_as_resolved": "4%"}, "mean coordination number": {"bar": "missed, with an error in a change of 13% (15% among films), against a bar of 10% and 69% for predicting no change", "least_change_taken_as_resolved": "17%"}}}, "atoms_in_the_cell": {"N": 38, "O": 22, "Si": 35, "Y": 6}, "density_g_per_cm3": 3.112, "youngs_modulus_gpa": 158.12, "mean_coordination": 4.22, "mean_bond_length_angstrom": 1.821, "formation_energy_ev_per_atom": -1.814, "static_dielectric_constant": 7.941, "refractive_index": 1.88, "tauc_gap_ev": 4.328, "bulk_modulus_gpa": 113.659, "shear_modulus_gpa": 62.343, "electronic_dielectric_constant": 3.437, "hse06_gap_between_levels_at_gamma_ev": 3.94, "failures": [], "structure_from_the_learned_potential": {"cubic_cell_side_angstrom": 10.876, "positions_angstrom": {"N": [[0.99, 1.195, 5.223], [5.345, 1.462, 8.09], [5.82, 10.141, 1.344], [7.601, 5.452, 10.531], [5.712, 2.627, 4.93], [9.891, 0.992, 10.565], [0.919, 3.678, 2.444], [3.068, 2.977, 4.252], [4.27, 10.432, 6.373], [7.842, 7.926, 4.601], [5.687, 9.698, 4.229], [1.055, 3.927, 5.13], [10.085, 5.409, 9.223], [0.806, 6.542, 6.446], [2.72, 5.709, 3.279], [3.513, 2.183, 10.015], [2.194, 5.68, 8.857], [4.323, 5.493, 5.808], [5.13, 7.183, 3.636], [3.093, 7.841, 7.254], [7.241, 7.589, 1.772], [1.049, 3.559, 10.391], [9.623, 7.564, 10.67], [1.569, 10.177, 6.964], [6.527, 8.722, 10.074], [7.173, 0.994, 3.082], [0.144, 9.719, 1.399], [4.559, 2.7, 1.786], [5.169, 4.575, 3.564], [4.841, 4.646, 10.449], [9.156, 9.749, 8.985], [6.396, 2.577, 10.538], [9.516, 5.37, 5.803], [2.499, 2.007, 7.182], [8.532, 7.639, 7.982], [0.155, 9.391, 4.512], [9.833, 7.819, 2.577], [8.486, 3.147, 4.359]], "O": [[2.711, 9.988, 4.423], [1.495, 0.87, 9.236], [1.497, 1.172, 0.885], [7.013, 4.956, 5.747], [10.42, 1.025, 7.731], [4.497, 0.755, 3.523], [6.886, 3.766, 8.464], [3.749, 7.269, 1.041], [9.94, 4.929, 0.976], [9.926, 1.166, 2.162], [4.128, 3.88, 8.034], [8.178, 5.622, 3.315], [8.436, 9.77, 0.959], [4.872, 6.298, 8.37], [0.574, 8.031, 8.6], [4.037, 9.968, 8.681], [5.641, 7.819, 6.248], [1.743, 8.055, 2.574], [1.492, 5.879, 0.917], [8.025, 1.293, 8.734], [0.445, 3.985, 7.563], [6.682, 9.928, 7.714]], "Si": [[4.679, 2.906, 0.206], [5.571, 4.362, 5.227], [1.649, 7.005, 7.798], [3.103, 9.535, 7.276], [9.878, 8.149, 9.057], [3.873, 5.158, 9.027], [6.693, 2.15, 8.862], [9.503, 0.547, 9.013], [2.426, 6.756, 1.912], [1.184, 0.869, 7.617], [2.051, 2.502, 5.559], [4.237, 10.434, 4.692], [3.795, 2.322, 8.284], [9.272, 5.823, 10.661], [7.007, 8.951, 0.834], [8.364, 4.799, 4.726], [4.548, 2.812, 3.429], [5.274, 10.691, 7.69], [4.185, 5.928, 4.117], [10.861, 0.508, 0.981], [0.643, 4.458, 1.009], [5.879, 10.781, 2.925], [6.141, 8.094, 4.656], [9.708, 8.669, 1.073], [1.306, 10.397, 5.207], [0.349, 8.82, 2.937], [6.537, 4.318, 10.068], [4.497, 6.862, 6.866], [8.275, 7.298, 3.092], [0.714, 4.632, 9.052], [7.169, 2.182, 4.212], [1.957, 4.2, 3.64], [7.589, 8.972, 8.71], [0.271, 4.978, 6.221], [1.831, 1.991, 10.392]], "Y": [[7.989, 1.151, 0.948], [5.732, 5.98, 1.723], [10.524, 2.36, 3.797], [8.325, 5.417, 7.808], [9.803, 7.866, 5.812], [4.404, 9.114, 10.763]]}}, "structure_relaxed_by_dft": {"cubic_cell_side_angstrom": 10.86, "positions_angstrom": {"N": [[0.978, 1.196, 5.204], [5.323, 1.472, 8.07], [5.821, 10.157, 1.316], [7.581, 5.438, 10.539], [5.711, 2.585, 4.981], [9.865, 1.012, 10.545], [0.91, 3.666, 2.435], [3.064, 2.958, 4.25], [4.255, 10.429, 6.359], [7.832, 7.919, 4.602], [5.655, 9.67, 4.202], [1.056, 3.923, 5.113], [10.061, 5.396, 9.207], [0.787, 6.54, 6.45], [2.739, 5.673, 3.27], [3.499, 2.183, 10.008], [2.189, 5.682, 8.842], [4.329, 5.471, 5.817], [5.141, 7.145, 3.648], [3.093, 7.828, 7.229], [7.22, 7.603, 1.765], [1.037, 3.563, 10.374], [9.605, 7.553, 10.64], [1.56, 10.164, 6.954], [6.514, 8.729, 10.038], [7.17, 0.978, 3.101], [0.16, 9.7, 1.38], [4.599, 2.689, 1.798], [5.187, 4.521, 3.591], [4.82, 4.644, 10.45], [9.141, 9.747, 8.939], [6.369, 2.575, 10.509], [9.507, 5.379, 5.754], [2.483, 2.006, 7.18], [8.522, 7.626, 7.965], [0.148, 9.384, 4.498], [9.818, 7.81, 2.569], [8.471, 3.146, 4.342]], "O": [[2.697, 9.985, 4.41], [1.491, 0.857, 9.242], [1.481, 1.192, 0.903], [7.012, 4.933, 5.759], [10.406, 1.047, 7.714], [4.498, 0.777, 3.524], [6.864, 3.779, 8.437], [3.774, 7.234, 1.051], [9.925, 4.94, 0.983], [9.9, 1.144, 2.164], [4.116, 3.886, 8.034], [8.102, 5.624, 3.296], [8.436, 9.759, 0.942], [4.879, 6.3, 8.374], [0.591, 8.036, 8.604], [4.03, 9.948, 8.673], [5.639, 7.81, 6.249], [1.749, 8.024, 2.591], [1.494, 5.876, 0.92], [8.009, 1.31, 8.688], [0.441, 3.986, 7.538], [6.675, 9.933, 7.683]], "Si": [[4.666, 2.905, 0.215], [5.566, 4.323, 5.26], [1.65, 7.005, 7.785], [3.095, 9.518, 7.257], [9.866, 8.149, 9.037], [3.864, 5.165, 9.031], [6.672, 2.155, 8.841], [9.48, 0.559, 8.991], [2.442, 6.732, 1.923], [1.185, 0.866, 7.622], [2.039, 2.493, 5.554], [4.223, 10.423, 4.681], [3.776, 2.329, 8.278], [9.255, 5.82, 10.643], [6.993, 8.954, 0.815], [8.337, 4.798, 4.703], [4.547, 2.756, 3.45], [5.261, 10.686, 7.671], [4.202, 5.882, 4.118], [10.84, 0.504, 0.969], [0.64, 4.458, 1.006], [5.873, 10.76, 2.913], [6.133, 8.08, 4.656], [9.699, 8.647, 1.061], [1.293, 10.39, 5.2], [0.355, 8.806, 2.926], [6.511, 4.318, 10.048], [4.495, 6.847, 6.862], [8.255, 7.305, 3.08], [0.705, 4.632, 9.031], [7.158, 2.17, 4.229], [1.963, 4.175, 3.625], [7.572, 8.962, 8.676], [0.267, 4.976, 6.194], [1.819, 2.0, 10.386]], "Y": [[7.967, 1.142, 0.957], [5.772, 5.934, 1.734], [10.499, 2.345, 3.775], [8.32, 5.403, 7.775], [9.787, 7.876, 5.808], [4.371, 9.065, 10.741]]}}, "run_times": ["melt and quench on the learned potential PET-MAD-S 1.6 (with VASP's single points, to correct its pressure), 6 runs (101 atoms): 4,649 to 5,017 s each on 4 vCPUs (Intel Xeon).", "r²SCAN+rVV10 relaxation in VASP, 6 runs (101 atoms): 337 to 1,490 s each on 16 vCPUs (AMD EPYC, Intel Xeon).", "r²SCAN response to a field in VASP, 4 runs (101 atoms): 1,224 to 1,727 s each on 16 vCPUs (AMD EPYC).", "r²SCAN+rVV10 force constants in VASP, 4 runs (101 atoms): 470 to 532 s each on 16 vCPUs (AMD EPYC).", "r²SCAN+rVV10 elastic constants in VASP, 6 runs (101 atoms): 651 to 1,500 s each on 16 vCPUs (AMD EPYC, Intel Xeon).", "HSE06 levels in VASP, 4 runs (101 atoms): 130 to 212 s each on 16 vCPUs (AMD EPYC, Intel Xeon).", "r²SCAN optical spectrum in VASP, 4 runs (101 atoms): 468 to 763 s each on 16 vCPUs (AMD EPYC)."]}